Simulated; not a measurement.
{"material": "amorphous Ti₀.₈Al₀.₂O₁.₃₈N₀.₃₅ on GaN", "family": "amorphous insulators on GaN and silicon carbide", "design": {"channel": "GaN", "host": "Ti", "guest": "Al", "share": 0.2, "nitrogen": 0.2}, "what": "one periodic stack of amorphous Ti₀.₈Al₀.₂O₁.₃₈N₀.₃₅ and GaN(0001), with two interfaces", "formula": "Al9Ga120Ti36H18N137O69", "method": "Quenched from the melt with the learned potential PET-MAD, and partly relaxed in r²SCAN with the channel's inner planes held. The barriers use this stack's line-up, HSE06 edges for the channel, and dielectric-dependent PBE0 edges for the vibrating glass. The channel is two mirrored halves, whose backs are capped with hydrogen and face each other across a gap.", "check_against_measurements": {"summary": "Barriers for holes were compared with 18 photoemission values from three groups, mostly of simple oxides on GaN. A change of insulator within one group's values was 0.63 eV off, against 1.03 eV for predicting no change, but among the metal oxides alone it was hardly better than predicting no change. Barriers for electrons failed the same check (1.6 eV off, no better than no change), and oxynitrides, the interface's own dipole and the other properties are unchecked.", "properties": {"barrier for holes": {"bar": "missed, with an error in a change of 0.63 eV, where 0.5 was allowed and predicting no change gives 1.03", "least_change_taken_as_resolved": "0.65 eV"}}, "failed": {"barrier for electrons": "an error in a change of 1.63 eV, against a bar of 0.50 and 1.60 for predicting no change"}}, "known_limit": "Against 12 measured cases on GaN and SiC, ten of this method's conduction edges were within about 0.8 eV, as often high as low. MgO's was about 3 eV too low, and that of an oxide of Al and Ti 1.5 eV too high. So a change in the barrier for electrons between insulators was no better than predicting none.", "caveats": ["By our own rule, a cell is partly crystallised if its cations' strongest Bragg peak is over half a perfect crystal's. Glassy ones have 0.15 to 0.4 of it, and some lie between.", "The hybrid's gaps of these glasses can miss those of real films by about 2 eV either way. Silica's is 9.9 eV against a measured 8.9 (Afanas'ev and Stesmans, 2000), and MgO's barriers on GaN are 2.3 eV for holes and 0.1 for electrons, against a measured 1.2 and 2.8 (Supardan and colleagues, 2019)."], "why_null": "On GaN, this method put the conduction edge about 3 eV too low for MgO, and 1.5 eV too high for an oxide of Al and Ti, so it gives no barrier for electrons for insulators like those.", "against_photoemission": "This very pair wasn't compared. In the check's TiO₂ on GaN, the insulator's conduction edge over the channel's valence edge is 0.53 eV above one group's measured value, and the barrier for holes is 0.34 eV above one group's measured value. Nitrogen moves the valence edge, and this design may miss by another amount.", "quench_ps": 14.1, "partly_crystallised": false, "strongest_bragg_peak_of_the_cations": 0.213, "barriers_ev": {"electrons": null, "holes": -0.283}, "r2scan_gap_at_one_k_point_ev": 1.908, "largest_force_left_ev_angstrom": 0.111, "structure_from_learned_potential": {"lattice_angstrom": [[9.567, 5.524, 0.0], [-9.567, 5.524, 0.0], [0.0, 0.0, 46.571]], "sites_fractional": [["Ga", 0.0027, 0.5034, 0.6023], ["Ga", 0.165, 0.838, 0.601], ["Ga", 0.994, 0.0023, 0.6021], ["Ga", 0.1609, 0.3361, 0.6019], ["Ga", 0.334, 0.6732, 0.6014], ["Ga", 0.3242, 0.1672, 0.601], ["Ga", 0.4981, 0.4985, 0.6042], ["Ga", 0.6631, 0.8317, 0.6045], ["Ga", 0.4932, 0.0007, 0.6022], ["Ga", 0.6699, 0.338, 0.6021], ["Ga", 0.8312, 0.6702, 0.6015], ["Ga", 0.8228, 0.1628, 0.6033], ["N", 0.1647, 0.6701, 0.5878], ["N", 0.3296, 0.003, 0.5875], ["N", 0.1591, 0.1692, 0.5876], ["N", 0.3327, 0.5026, 0.5899], ["N", 0.5021, 0.8387, 0.5888], ["N", 0.4982, 0.3326, 0.5898], ["N", 0.6615, 0.6645, 0.5887], ["N", 0.8276, 0.9999, 0.5888], ["N", 0.6614, 0.1677, 0.5886], ["N", 0.8358, 0.5048, 0.5888], ["N", 0.9974, 0.8374, 0.5886], ["N", 0.9909, 0.3316, 0.5893], ["Ga", 0.1663, 0.667, 0.5463], ["Ga", 0.3333, 0.0003, 0.5461], ["Ga", 0.1652, 0.1666, 0.5462], ["Ga", 0.3338, 0.5004, 0.5472], ["Ga", 0.5014, 0.8346, 0.5469], ["Ga", 0.5001, 0.3336, 0.5471], ["Ga", 0.6656, 0.6666, 0.547], ["Ga", 0.8322, 0.9998, 0.547], ["Ga", 0.6662, 0.1666, 0.5468], ["Ga", 0.8341, 0.5007, 0.5467], ["Ga", 0.9997, 0.8341, 0.5465], ["Ga", 0.9982, 0.3326, 0.547], ["N", 0.0, 0.5, 0.533], ["N", 0.1667, 0.8333, 0.533], ["N", 0.0, 0.0, 0.533], ["N", 0.1667, 0.3333, 0.533], ["N", 0.3333, 0.6667, 0.533], ["N", 0.3333, 0.1667, 0.533], ["N", 0.5, 0.5, 0.533], ["N", 0.6667, 0.8333, 0.533], ["N", 0.5, 0.0, 0.533], ["N", 0.6667, 0.3333, 0.533], ["N", 0.8333, 0.6667, 0.533], ["N", 0.8333, 0.1667, 0.533], ["Ga", 0.0, 0.5, 0.4909], ["Ga", 0.1667, 0.8333, 0.4909], ["Ga", 0.0, 0.0, 0.4909], ["Ga", 0.1667, 0.3333, 0.4909], ["Ga", 0.3333, 0.6667, 0.4909], ["Ga", 0.3333, 0.1667, 0.4909], ["Ga", 0.5, 0.5, 0.4909], ["Ga", 0.6667, 0.8333, 0.4909], ["Ga", 0.5, 0.0, 0.4909], ["Ga", 0.6667, 0.3333, 0.4909], ["Ga", 0.8333, 0.6667, 0.4909], ["Ga", 0.8333, 0.1667, 0.4909], ["N", 0.1667, 0.6667, 0.4772], ["N", 0.3333, 1.0, 0.4772], ["N", 0.1667, 0.1667, 0.4772], ["N", 0.3333, 0.5, 0.4772], ["N", 0.5, 0.8333, 0.4772], ["N", 0.5, 0.3333, 0.4772], ["N", 0.6667, 0.6667, 0.4772], ["N", 0.8333, 1.0, 0.4772], ["N", 0.6667, 0.1667, 0.4772], ["N", 0.8333, 0.5, 0.4772], ["N", 0.0, 0.8333, 0.4772], ["N", 1.0, 0.3333, 0.4772], ["Ga", 0.1667, 0.6667, 0.4352], ["Ga", 0.3333, 1.0, 0.4352], ["Ga", 0.1667, 0.1667, 0.4352], ["Ga", 0.3333, 0.5, 0.4352], ["Ga", 0.5, 0.8333, 0.4352], ["Ga", 0.5, 0.3333, 0.4352], ["Ga", 0.6667, 0.6667, 0.4352], ["Ga", 0.8333, 1.0, 0.4352], ["Ga", 0.6667, 0.1667, 0.4352], ["Ga", 0.8333, 0.5, 0.4352], ["Ga", 0.0, 0.8333, 0.4352], ["Ga", 1.0, 0.3333, 0.4352], ["N", 0.0, 0.5, 0.4214], ["N", 0.1667, 0.8333, 0.4214], ["N", 0.0, 0.0, 0.4214], ["N", 0.1667, 0.3333, 0.4214], ["N", 0.3333, 0.6667, 0.4214], ["N", 0.3333, 0.1667, 0.4214], ["N", 0.5, 0.5, 0.4214], ["N", 0.6667, 0.8333, 0.4214], ["N", 0.5, 0.0, 0.4214], ["N", 0.6667, 0.3333, 0.4214], ["N", 0.8333, 0.6667, 0.4214], ["N", 0.8333, 0.1667, 0.4214], ["Ga", 0.0, 0.5, 0.3794], ["Ga", 0.1667, 0.8333, 0.3794], ["Ga", 0.0, 0.0, 0.3794], ["Ga", 0.1667, 0.3333, 0.3794], ["Ga", 0.3333, 0.6667, 0.3794], ["Ga", 0.3333, 0.1667, 0.3794], ["Ga", 0.5, 0.5, 0.3794], ["Ga", 0.6667, 0.8333, 0.3794], ["Ga", 0.5, 0.0, 0.3794], ["Ga", 0.6667, 0.3333, 0.3794], ["Ga", 0.8333, 0.6667, 0.3794], ["Ga", 0.8333, 0.1667, 0.3794], ["N", 0.1667, 0.6667, 0.3657], ["N", 0.3333, 1.0, 0.3657], ["N", 0.1667, 0.1667, 0.3657], ["N", 0.3333, 0.5, 0.3657], ["N", 0.5, 0.8333, 0.3657], ["N", 0.5, 0.3333, 0.3657], ["N", 0.6667, 0.6667, 0.3657], ["N", 0.8333, 1.0, 0.3657], ["N", 0.6667, 0.1667, 0.3657], ["N", 0.8333, 0.5, 0.3657], ["N", 0.0, 0.8333, 0.3657], ["N", 1.0, 0.3333, 0.3657], ["H", 0.3333, 1.0, 0.3438], ["H", 0.1667, 0.1667, 0.3438], ["H", 0.3333, 0.5, 0.3438], ["H", 0.5, 0.8333, 0.3438], ["H", 0.6667, 0.6667, 0.3438], ["H", 0.6667, 0.1667, 0.3438], ["H", 0.8333, 0.5, 0.3438], ["H", 0.0, 0.8333, 0.3438], ["H", 1.0, 0.3333, 0.3438], ["Ga", 0.9995, 0.5011, 0.9974], ["Ga", 0.1674, 0.8327, 0.0064], ["Ga", 0.0048, 0.0086, 0.9996], ["Ga", 0.1694, 0.3374, 0.9989], ["Ga", 0.3418, 0.6678, 0.9996], ["Ga", 0.3316, 0.1693, 0.0015], ["Ga", 0.4994, 0.4986, 0.0024], ["Ga", 0.6732, 0.8374, 0.0015], ["Ga", 0.504, 0.998, 0.9979], ["Ga", 0.6606, 0.3266, 0.0001], ["Ga", 0.8287, 0.6644, 0.9992], ["Ga", 0.8368, 0.1671, 0.0013], ["N", 0.1705, 0.6663, 0.0128], ["N", 0.3365, 0.0006, 0.0125], ["N", 0.1676, 0.1714, 0.015], ["N", 0.3329, 0.5003, 0.0143], ["N", 0.5036, 0.8349, 0.0139], ["N", 0.5001, 0.3314, 0.0155], ["N", 0.6666, 0.6677, 0.0143], ["N", 0.838, 0.0026, 0.0151], ["N", 0.6671, 0.164, 0.0137], ["N", 0.8305, 0.4978, 0.0121], ["N", 0.9994, 0.8343, 0.0123], ["N", 0.0025, 0.3373, 0.0127], ["Ga", 0.1672, 0.6645, 0.0559], ["Ga", 0.336, 0.0019, 0.0561], ["Ga", 0.1666, 0.1679, 0.0561], ["Ga", 0.3328, 0.4995, 0.056], ["Ga", 0.5005, 0.8337, 0.0557], ["Ga", 0.5006, 0.3332, 0.0565], ["Ga", 0.6666, 0.6669, 0.0561], ["Ga", 0.834, 0.0006, 0.0564], ["Ga", 0.6667, 0.1662, 0.0556], ["Ga", 0.8329, 0.4993, 0.0549], ["Ga", 0.9981, 0.8337, 0.056], ["Ga", 0.0009, 0.334, 0.0552], ["N", 0.0, 0.5, 0.0695], ["N", 0.1667, 0.8333, 0.0695], ["N", 0.0, 0.0, 0.0695], ["N", 0.1667, 0.3333, 0.0695], ["N", 0.3333, 0.6667, 0.0695], ["N", 0.3333, 0.1667, 0.0695], ["N", 0.5, 0.5, 0.0695], ["N", 0.6667, 0.8333, 0.0695], ["N", 0.5, 0.0, 0.0695], ["N", 0.6667, 0.3333, 0.0695], ["N", 0.8333, 0.6667, 0.0695], ["N", 0.8333, 0.1667, 0.0695], ["Ga", 0.0, 0.5, 0.1115], ["Ga", 0.1667, 0.8333, 0.1115], ["Ga", 0.0, 0.0, 0.1115], ["Ga", 0.1667, 0.3333, 0.1115], ["Ga", 0.3333, 0.6667, 0.1115], ["Ga", 0.3333, 0.1667, 0.1115], ["Ga", 0.5, 0.5, 0.1115], ["Ga", 0.6667, 0.8333, 0.1115], ["Ga", 0.5, 0.0, 0.1115], ["Ga", 0.6667, 0.3333, 0.1115], ["Ga", 0.8333, 0.6667, 0.1115], ["Ga", 0.8333, 0.1667, 0.1115], ["N", 0.1667, 0.6667, 0.1253], ["N", 0.3333, 1.0, 0.1253], ["N", 0.1667, 0.1667, 0.1253], ["N", 0.3333, 0.5, 0.1253], ["N", 0.5, 0.8333, 0.1253], ["N", 0.5, 0.3333, 0.1253], ["N", 0.6667, 0.6667, 0.1253], ["N", 0.8333, 1.0, 0.1253], ["N", 0.6667, 0.1667, 0.1253], ["N", 0.8333, 0.5, 0.1253], ["N", 0.0, 0.8333, 0.1253], ["N", 1.0, 0.3333, 0.1253], ["Ga", 0.1667, 0.6667, 0.1673], ["Ga", 0.3333, 1.0, 0.1673], ["Ga", 0.1667, 0.1667, 0.1673], ["Ga", 0.3333, 0.5, 0.1673], ["Ga", 0.5, 0.8333, 0.1673], ["Ga", 0.5, 0.3333, 0.1673], ["Ga", 0.6667, 0.6667, 0.1673], ["Ga", 0.8333, 1.0, 0.1673], ["Ga", 0.6667, 0.1667, 0.1673], ["Ga", 0.8333, 0.5, 0.1673], ["Ga", 0.0, 0.8333, 0.1673], ["Ga", 1.0, 0.3333, 0.1673], ["N", 0.0, 0.5, 0.181], ["N", 0.1667, 0.8333, 0.181], ["N", 0.0, 0.0, 0.181], ["N", 0.1667, 0.3333, 0.181], ["N", 0.3333, 0.6667, 0.181], ["N", 0.3333, 0.1667, 0.181], ["N", 0.5, 0.5, 0.181], ["N", 0.6667, 0.8333, 0.181], ["N", 0.5, 0.0, 0.181], ["N", 0.6667, 0.3333, 0.181], ["N", 0.8333, 0.6667, 0.181], ["N", 0.8333, 0.1667, 0.181], ["Ga", 0.0, 0.5, 0.2231], ["Ga", 0.1667, 0.8333, 0.2231], ["Ga", 0.0, 0.0, 0.2231], ["Ga", 0.1667, 0.3333, 0.2231], ["Ga", 0.3333, 0.6667, 0.2231], ["Ga", 0.3333, 0.1667, 0.2231], ["Ga", 0.5, 0.5, 0.2231], ["Ga", 0.6667, 0.8333, 0.2231], ["Ga", 0.5, 0.0, 0.2231], ["Ga", 0.6667, 0.3333, 0.2231], ["Ga", 0.8333, 0.6667, 0.2231], ["Ga", 0.8333, 0.1667, 0.2231], ["N", 0.1667, 0.6667, 0.2368], ["N", 0.3333, 1.0, 0.2368], ["N", 0.1667, 0.1667, 0.2368], ["N", 0.3333, 0.5, 0.2368], ["N", 0.5, 0.8333, 0.2368], ["N", 0.5, 0.3333, 0.2368], ["N", 0.6667, 0.6667, 0.2368], ["N", 0.8333, 1.0, 0.2368], ["N", 0.6667, 0.1667, 0.2368], ["N", 0.8333, 0.5, 0.2368], ["N", 0.0, 0.8333, 0.2368], ["N", 1.0, 0.3333, 0.2368], ["H", 0.3333, 1.0, 0.2587], ["H", 0.1667, 0.1667, 0.2587], ["H", 0.3333, 0.5, 0.2587], ["H", 0.5, 0.8333, 0.2587], ["H", 0.6667, 0.6667, 0.2587], ["H", 0.6667, 0.1667, 0.2587], ["H", 0.8333, 0.5, 0.2587], ["H", 0.0, 0.8333, 0.2587], ["H", 1.0, 0.3333, 0.2587], ["Al", 0.3009, 0.3919, 0.786], ["O", 0.1701, 0.1227, 0.7448], ["Ti", 0.854, 0.0015, 0.9395], ["O", 0.6866, 0.0059, 0.9183], ["Al", 0.7467, 0.1015, 0.723], ["O", 0.0819, 0.4709, 0.9086], ["O", 0.1519, 0.0131, 0.867], ["O", 0.8362, 0.6712, 0.6417], ["N", 0.9284, 0.1204, 0.7397], ["O", 0.2701, 0.1443, 0.6393], ["O", 0.4717, 0.0316, 0.6412], ["Ti", 0.7165, 0.2677, 0.7836], ["O", 0.7353, 0.7222, 0.8087], ["Ti", 0.0775, 0.4187, 0.8154], ["N", 0.5497, 0.5494, 0.8618], ["O", 0.3326, 0.7173, 0.639], ["O", 0.7168, 0.4151, 0.811], ["Ti", 0.5068, 0.3133, 0.8088], ["Ti", 0.4797, 0.6543, 0.8837], ["O", 0.7095, 0.8692, 0.9622], ["O", 0.3827, 0.673, 0.9608], ["Ti", 0.8043, 0.7022, 0.7705], ["O", 0.5261, 0.7698, 0.7933], ["N", 0.3141, 0.4748, 0.8971], ["Ti", 0.5303, 0.8257, 0.935], ["N", 0.0775, 0.0009, 0.8077], ["Al", 0.2446, 0.705, 0.7184], ["O", 0.607, 0.2709, 0.9614], ["O", 0.3565, 0.4212, 0.7493], ["O", 0.0803, 0.3619, 0.8505], ["N", 0.6835, 0.8199, 0.6445], ["O", 0.3475, 0.2668, 0.9148], ["O", 0.1183, 0.3659, 0.726], ["N", 0.0522, 0.1749, 0.9053], ["O", 0.0473, 0.5689, 0.8187], ["O", 0.137, 0.7597, 0.7383], ["N", 0.2064, 0.5681, 0.6897], ["O", 0.9771, 0.0057, 0.6432], ["O", 0.5124, 0.5739, 0.6972], ["Al", 0.1426, 0.172, 0.6594], ["O", 0.7559, 0.9829, 0.6968], ["N", 0.8249, 0.7919, 0.692], ["O", 0.6545, 0.1441, 0.697], ["O", 0.9164, 0.7347, 0.8461], ["Ti", 0.7677, 0.6668, 0.9242], ["O", 0.6658, 0.7013, 0.7437], ["N", 0.3854, 0.7365, 0.9092], ["O", 0.8046, 0.6712, 0.9603], ["O", 0.316, 0.1829, 0.9626], ["Ti", 0.7187, 0.4044, 0.8903], ["O", 0.2646, 0.7706, 0.7877], ["O", 0.141, 0.3213, 0.641], ["O", 0.8469, 0.4643, 0.8612], ["Ti", 0.2035, 0.7115, 0.662], ["O", 0.0058, 0.6832, 0.6809], ["O", 0.3165, 0.2389, 0.7907], ["N", 0.1418, 0.0015, 0.6869], ["O", 0.5101, 0.3534, 0.7216], ["Ti", 0.8842, 0.5693, 0.8299], ["O", 0.948, 0.6975, 0.792], ["O", 0.7719, 0.1205, 0.6429], ["Ti", 0.0938, 0.1912, 0.7169], ["O", 0.6341, 0.0904, 0.7963], ["Ti", 0.6634, 0.9487, 0.7855], ["Ti", 0.2399, 0.1075, 0.8329], ["Al", 0.3562, 0.6845, 0.779], ["Al", 0.3122, 0.0254, 0.6601], ["O", 0.3009, 0.2831, 0.8496], ["O", 0.4777, 0.4781, 0.804], ["O", 0.0404, 0.5219, 0.6424], ["Ti", 0.6869, 0.1515, 0.939], ["Ti", 0.9076, 0.8766, 0.8263], ["N", 0.7751, 0.3105, 0.9153], ["Ti", 0.5554, 0.6387, 0.8265], ["Ti", 0.2664, 0.5649, 0.9264], ["O", 0.6164, 0.4708, 0.9155], ["O", 0.6101, 0.7192, 0.9151], ["O", 0.8372, 0.9874, 0.7968], ["O", 0.3443, 0.6597, 0.7407], ["O", 0.0155, 0.5299, 0.9593], ["O", 0.7217, 0.3472, 0.6412], ["N", 0.0173, 0.0573, 0.9604], ["Ti", 0.9831, 0.313, 0.7578], ["Ti", 0.671, 0.6681, 0.6635], ["O", 0.1886, 0.3606, 0.9582], ["N", 0.7001, 0.5003, 0.6857], ["Ti", 0.9837, 0.8355, 0.6698], ["Al", 0.1184, 0.3548, 0.8869], ["Ti", 0.3289, 0.4888, 0.7144], ["O", 0.4662, 0.2002, 0.6735], ["O", 0.8851, 0.9706, 0.856], ["Ti", 0.0028, 0.0041, 0.8853], ["O", 0.5207, 0.4902, 0.6441], ["N", 0.2922, 0.8586, 0.6919], ["Ti", 0.6321, 0.171, 0.6615], ["O", 0.4958, 0.7375, 0.8492], ["O", 0.7792, 0.5516, 0.7486], ["Ti", 0.4893, 0.3337, 0.9438], ["O", 0.0043, 0.1804, 0.6813], ["O", 0.6606, 0.9504, 0.7467], ["N", 0.9223, 0.8751, 0.7532], ["N", 0.5442, 0.2634, 0.7736], ["Ti", 0.4269, 0.3679, 0.8786], ["O", 0.5211, 0.9827, 0.9584], ["O", 0.9007, 0.3124, 0.7973], ["O", 0.4113, 0.1366, 0.8265], ["Ti", 0.6529, 0.5377, 0.7219], ["Ti", 0.8531, 0.5079, 0.668], ["Ti", 0.1739, 0.2081, 0.9396], ["Ti", 0.0659, 0.4009, 0.6723], ["Ti", 0.3892, 0.2297, 0.751], ["O", 0.0568, 0.5077, 0.762], ["Ti", 0.0903, 0.6749, 0.7762], ["O", 0.3655, 0.0676, 0.7359], ["O", 0.103, 0.285, 0.7849], ["O", 0.496, 0.4702, 0.9638], ["Ti", 0.0142, 0.0497, 0.7736], ["Ti", 0.4666, 0.3643, 0.6792], ["O", 0.8754, 0.5898, 0.9114], ["Al", 0.8147, 0.9987, 0.6608], ["O", 0.9047, 0.3877, 0.6859], ["O", 0.272, 0.5275, 0.8004], ["O", 0.1735, 0.8593, 0.641], ["O", 0.8302, 0.1631, 0.9609], ["Al", 0.9405, 0.4772, 0.9257], ["O", 0.7886, 0.2516, 0.7476], ["O", 0.8858, 0.8742, 0.914], ["N", 0.2813, 0.3205, 0.6903], ["Ti", 0.2134, 0.9351, 0.7176], ["O", 0.5478, 0.2984, 0.8731], ["Ti", 0.7891, 0.8746, 0.7257]]}, "structure_after_r2scan": {"lattice_angstrom": [[9.567, 5.524, 0.0], [-9.567, 5.524, 0.0], [0.0, 0.0, 46.571]], "sites_fractional": [["Ga", 0.0028, 0.5001, 0.6023], ["Ga", 0.1651, 0.8347, 0.6013], ["Ga", 0.9946, 0.9992, 0.6023], ["Ga", 0.1614, 0.3328, 0.6019], ["Ga", 0.3338, 0.67, 0.6015], ["Ga", 0.3249, 0.1639, 0.6013], ["Ga", 0.499, 0.4957, 0.6044], ["Ga", 0.6637, 0.8284, 0.6048], ["Ga", 0.4938, 0.9979, 0.6023], ["Ga", 0.6699, 0.3343, 0.6025], ["Ga", 0.831, 0.6663, 0.6018], ["Ga", 0.8231, 0.1595, 0.6036], ["N", 0.1649, 0.6676, 0.5878], ["N", 0.3298, 0.9999, 0.5877], ["N", 0.1601, 0.1661, 0.5877], ["N", 0.3333, 0.4999, 0.59], ["N", 0.5025, 0.8359, 0.5889], ["N", 0.4985, 0.3297, 0.5899], ["N", 0.6622, 0.6618, 0.5888], ["N", 0.8284, 0.9972, 0.5889], ["N", 0.6619, 0.1647, 0.5886], ["N", 0.8356, 0.5014, 0.5889], ["N", 0.9974, 0.8342, 0.5888], ["N", 0.9915, 0.3286, 0.5892], ["Ga", 0.1663, 0.6668, 0.5464], ["Ga", 0.3333, 0.0001, 0.5464], ["Ga", 0.1653, 0.1664, 0.5464], ["Ga", 0.334, 0.5001, 0.5473], ["Ga", 0.5015, 0.8344, 0.5471], ["Ga", 0.5001, 0.3333, 0.5473], ["Ga", 0.6657, 0.6664, 0.5472], ["Ga", 0.8323, 0.9996, 0.5472], ["Ga", 0.6662, 0.1663, 0.547], ["Ga", 0.834, 0.5004, 0.5469], ["Ga", 0.9997, 0.8338, 0.5468], ["Ga", 0.9982, 0.3322, 0.5471], ["N", 0.0, 0.5, 0.533], ["N", 0.1667, 0.8333, 0.533], ["N", 0.0, 0.0, 0.533], ["N", 0.1667, 0.3333, 0.533], ["N", 0.3333, 0.6667, 0.533], ["N", 0.3333, 0.1667, 0.533], ["N", 0.5, 0.5, 0.533], ["N", 0.6667, 0.8333, 0.533], ["N", 0.5, 0.0, 0.533], ["N", 0.6667, 0.3333, 0.533], ["N", 0.8333, 0.6667, 0.533], ["N", 0.8333, 0.1667, 0.533], ["Ga", 0.0, 0.5, 0.4909], ["Ga", 0.1667, 0.8333, 0.4909], ["Ga", 0.0, 0.0, 0.4909], ["Ga", 0.1667, 0.3333, 0.4909], ["Ga", 0.3333, 0.6667, 0.4909], ["Ga", 0.3333, 0.1667, 0.4909], ["Ga", 0.5, 0.5, 0.4909], ["Ga", 0.6667, 0.8333, 0.4909], ["Ga", 0.5, 0.0, 0.4909], ["Ga", 0.6667, 0.3333, 0.4909], ["Ga", 0.8333, 0.6667, 0.4909], ["Ga", 0.8333, 0.1667, 0.4909], ["N", 0.1667, 0.6667, 0.4772], ["N", 0.3333, 1.0, 0.4772], ["N", 0.1667, 0.1667, 0.4772], ["N", 0.3333, 0.5, 0.4772], ["N", 0.5, 0.8333, 0.4772], ["N", 0.5, 0.3333, 0.4772], ["N", 0.6667, 0.6667, 0.4772], ["N", 0.8333, 1.0, 0.4772], ["N", 0.6667, 0.1667, 0.4772], ["N", 0.8333, 0.5, 0.4772], ["N", 0.0, 0.8333, 0.4772], ["N", 1.0, 0.3333, 0.4772], ["Ga", 0.1667, 0.6667, 0.4352], ["Ga", 0.3333, 1.0, 0.4352], ["Ga", 0.1667, 0.1667, 0.4352], ["Ga", 0.3333, 0.5, 0.4352], ["Ga", 0.5, 0.8333, 0.4352], ["Ga", 0.5, 0.3333, 0.4352], ["Ga", 0.6667, 0.6667, 0.4352], ["Ga", 0.8333, 1.0, 0.4352], ["Ga", 0.6667, 0.1667, 0.4352], ["Ga", 0.8333, 0.5, 0.4352], ["Ga", 0.0, 0.8333, 0.4352], ["Ga", 1.0, 0.3333, 0.4352], ["N", 0.0, 0.5, 0.4214], ["N", 0.1667, 0.8333, 0.4214], ["N", 0.0, 0.0, 0.4214], ["N", 0.1667, 0.3333, 0.4214], ["N", 0.3333, 0.6667, 0.4214], ["N", 0.3333, 0.1667, 0.4214], ["N", 0.5, 0.5, 0.4214], ["N", 0.6667, 0.8333, 0.4214], ["N", 0.5, 0.0, 0.4214], ["N", 0.6667, 0.3333, 0.4214], ["N", 0.8333, 0.6667, 0.4214], ["N", 0.8333, 0.1667, 0.4214], ["Ga", 0.0, 0.5, 0.3794], ["Ga", 0.1667, 0.8333, 0.3794], ["Ga", 0.0, 0.0, 0.3794], ["Ga", 0.1667, 0.3333, 0.3794], ["Ga", 0.3333, 0.6667, 0.3794], ["Ga", 0.3333, 0.1667, 0.3794], ["Ga", 0.5, 0.5, 0.3794], ["Ga", 0.6667, 0.8333, 0.3794], ["Ga", 0.5, 0.0, 0.3794], ["Ga", 0.6667, 0.3333, 0.3794], ["Ga", 0.8333, 0.6667, 0.3794], ["Ga", 0.8333, 0.1667, 0.3794], ["N", 0.1667, 0.6667, 0.3657], ["N", 0.3333, 1.0, 0.3657], ["N", 0.1667, 0.1667, 0.3657], ["N", 0.3333, 0.5, 0.3657], ["N", 0.5, 0.8333, 0.3657], ["N", 0.5, 0.3333, 0.3657], ["N", 0.6667, 0.6667, 0.3657], ["N", 0.8333, 1.0, 0.3657], ["N", 0.6667, 0.1667, 0.3657], ["N", 0.8333, 0.5, 0.3657], ["N", 0.0, 0.8333, 0.3657], ["N", 1.0, 0.3333, 0.3657], ["H", 0.3333, 1.0, 0.3438], ["H", 0.1667, 0.1667, 0.3438], ["H", 0.3333, 0.5, 0.3438], ["H", 0.5, 0.8333, 0.3438], ["H", 0.6667, 0.6667, 0.3438], ["H", 0.6667, 0.1667, 0.3438], ["H", 0.8333, 0.5, 0.3438], ["H", 0.0, 0.8333, 0.3438], ["H", 1.0, 0.3333, 0.3438], ["Ga", 0.0011, 0.502, 0.9971], ["Ga", 0.1689, 0.8334, 0.0058], ["Ga", 0.0068, 0.01, 0.9991], ["Ga", 0.1714, 0.3386, 0.9984], ["Ga", 0.344, 0.6687, 0.9988], ["Ga", 0.3334, 0.1702, 0.0012], ["Ga", 0.5012, 0.4996, 0.0019], ["Ga", 0.6749, 0.838, 0.0012], ["Ga", 0.506, 0.999, 0.9974], ["Ga", 0.662, 0.327, 0.9998], ["Ga", 0.8307, 0.6654, 0.9991], ["Ga", 0.8384, 0.1683, 0.0011], ["N", 0.1725, 0.6672, 0.0126], ["N", 0.3382, 0.0013, 0.0125], ["N", 0.1697, 0.173, 0.0149], ["N", 0.335, 0.5016, 0.0141], ["N", 0.5053, 0.8357, 0.0137], ["N", 0.5018, 0.3325, 0.0153], ["N", 0.6684, 0.6684, 0.0143], ["N", 0.8397, 0.0038, 0.015], ["N", 0.6686, 0.1646, 0.0137], ["N", 0.8323, 0.4985, 0.0122], ["N", 0.0011, 0.8353, 0.0125], ["N", 0.0045, 0.3384, 0.0127], ["Ga", 0.1675, 0.6646, 0.0556], ["Ga", 0.3362, 0.002, 0.0558], ["Ga", 0.1668, 0.1682, 0.0559], ["Ga", 0.3329, 0.4996, 0.0556], ["Ga", 0.5006, 0.8338, 0.0553], ["Ga", 0.5007, 0.3335, 0.0563], ["Ga", 0.6666, 0.6669, 0.0559], ["Ga", 0.8341, 0.0008, 0.0561], ["Ga", 0.6668, 0.1662, 0.0554], ["Ga", 0.8329, 0.4993, 0.0547], ["Ga", 0.9983, 0.8339, 0.0557], ["Ga", 0.0012, 0.3341, 0.0549], ["N", 0.0, 0.5, 0.0695], ["N", 0.1667, 0.8333, 0.0695], ["N", 0.0, 0.0, 0.0695], ["N", 0.1667, 0.3333, 0.0695], ["N", 0.3333, 0.6667, 0.0695], ["N", 0.3333, 0.1667, 0.0695], ["N", 0.5, 0.5, 0.0695], ["N", 0.6667, 0.8333, 0.0695], ["N", 0.5, 0.0, 0.0695], ["N", 0.6667, 0.3333, 0.0695], ["N", 0.8333, 0.6667, 0.0695], ["N", 0.8333, 0.1667, 0.0695], ["Ga", 0.0, 0.5, 0.1115], ["Ga", 0.1667, 0.8333, 0.1115], ["Ga", 0.0, 0.0, 0.1115], ["Ga", 0.1667, 0.3333, 0.1115], ["Ga", 0.3333, 0.6667, 0.1115], ["Ga", 0.3333, 0.1667, 0.1115], ["Ga", 0.5, 0.5, 0.1115], ["Ga", 0.6667, 0.8333, 0.1115], ["Ga", 0.5, 0.0, 0.1115], ["Ga", 0.6667, 0.3333, 0.1115], ["Ga", 0.8333, 0.6667, 0.1115], ["Ga", 0.8333, 0.1667, 0.1115], ["N", 0.1667, 0.6667, 0.1253], ["N", 0.3333, 1.0, 0.1253], ["N", 0.1667, 0.1667, 0.1253], ["N", 0.3333, 0.5, 0.1253], ["N", 0.5, 0.8333, 0.1253], ["N", 0.5, 0.3333, 0.1253], ["N", 0.6667, 0.6667, 0.1253], ["N", 0.8333, 1.0, 0.1253], ["N", 0.6667, 0.1667, 0.1253], ["N", 0.8333, 0.5, 0.1253], ["N", 0.0, 0.8333, 0.1253], ["N", 1.0, 0.3333, 0.1253], ["Ga", 0.1667, 0.6667, 0.1673], ["Ga", 0.3333, 1.0, 0.1673], ["Ga", 0.1667, 0.1667, 0.1673], ["Ga", 0.3333, 0.5, 0.1673], ["Ga", 0.5, 0.8333, 0.1673], ["Ga", 0.5, 0.3333, 0.1673], ["Ga", 0.6667, 0.6667, 0.1673], ["Ga", 0.8333, 1.0, 0.1673], ["Ga", 0.6667, 0.1667, 0.1673], ["Ga", 0.8333, 0.5, 0.1673], ["Ga", 0.0, 0.8333, 0.1673], ["Ga", 1.0, 0.3333, 0.1673], ["N", 0.0, 0.5, 0.181], ["N", 0.1667, 0.8333, 0.181], ["N", 0.0, 0.0, 0.181], ["N", 0.1667, 0.3333, 0.181], ["N", 0.3333, 0.6667, 0.181], ["N", 0.3333, 0.1667, 0.181], ["N", 0.5, 0.5, 0.181], ["N", 0.6667, 0.8333, 0.181], ["N", 0.5, 0.0, 0.181], ["N", 0.6667, 0.3333, 0.181], ["N", 0.8333, 0.6667, 0.181], ["N", 0.8333, 0.1667, 0.181], ["Ga", 0.0, 0.5, 0.2231], ["Ga", 0.1667, 0.8333, 0.2231], ["Ga", 0.0, 0.0, 0.2231], ["Ga", 0.1667, 0.3333, 0.2231], ["Ga", 0.3333, 0.6667, 0.2231], ["Ga", 0.3333, 0.1667, 0.2231], ["Ga", 0.5, 0.5, 0.2231], ["Ga", 0.6667, 0.8333, 0.2231], ["Ga", 0.5, 0.0, 0.2231], ["Ga", 0.6667, 0.3333, 0.2231], ["Ga", 0.8333, 0.6667, 0.2231], ["Ga", 0.8333, 0.1667, 0.2231], ["N", 0.1667, 0.6667, 0.2368], ["N", 0.3333, 1.0, 0.2368], ["N", 0.1667, 0.1667, 0.2368], ["N", 0.3333, 0.5, 0.2368], ["N", 0.5, 0.8333, 0.2368], ["N", 0.5, 0.3333, 0.2368], ["N", 0.6667, 0.6667, 0.2368], ["N", 0.8333, 1.0, 0.2368], ["N", 0.6667, 0.1667, 0.2368], ["N", 0.8333, 0.5, 0.2368], ["N", 0.0, 0.8333, 0.2368], ["N", 1.0, 0.3333, 0.2368], ["H", 0.3333, 1.0, 0.2587], ["H", 0.1667, 0.1667, 0.2587], ["H", 0.3333, 0.5, 0.2587], ["H", 0.5, 0.8333, 0.2587], ["H", 0.6667, 0.6667, 0.2587], ["H", 0.6667, 0.1667, 0.2587], ["H", 0.8333, 0.5, 0.2587], ["H", 0.0, 0.8333, 0.2587], ["H", 1.0, 0.3333, 0.2587], ["Al", 0.3066, 0.381, 0.7867], ["O", 0.1761, 0.1152, 0.745], ["Ti", 0.8573, 0.999, 0.9396], ["O", 0.6925, 0.0062, 0.9185], ["Al", 0.7485, 0.0912, 0.7231], ["O", 0.0858, 0.4717, 0.9082], ["O", 0.1523, 0.0083, 0.8669], ["O", 0.8358, 0.6639, 0.6418], ["N", 0.9351, 0.1106, 0.7398], ["O", 0.2726, 0.1378, 0.6396], ["O", 0.4725, 0.024, 0.6413], ["Ti", 0.7216, 0.2561, 0.7838], ["O", 0.7388, 0.7127, 0.8084], ["Ti", 0.0818, 0.4096, 0.8152], ["N", 0.5532, 0.5456, 0.8619], ["O", 0.3311, 0.7103, 0.6391], ["O", 0.7217, 0.4029, 0.8117], ["Ti", 0.5137, 0.3044, 0.8095], ["Ti", 0.4839, 0.6538, 0.8833], ["O", 0.7116, 0.8685, 0.9622], ["O", 0.3859, 0.6735, 0.9603], ["Ti", 0.8068, 0.6911, 0.7705], ["O", 0.5309, 0.7566, 0.7927], ["N", 0.3172, 0.4735, 0.8969], ["Ti", 0.5348, 0.8258, 0.9348], ["N", 0.0806, 0.9891, 0.8076], ["Al", 0.248, 0.6968, 0.7184], ["O", 0.6101, 0.272, 0.9615], ["O", 0.363, 0.4127, 0.75], ["O", 0.0818, 0.353, 0.8505], ["N", 0.686, 0.8148, 0.6447], ["O", 0.3515, 0.2659, 0.9148], ["O", 0.1243, 0.3554, 0.7265], ["N", 0.0555, 0.1738, 0.9053], ["O", 0.0523, 0.5606, 0.8187], ["O", 0.1405, 0.7491, 0.7383], ["N", 0.2025, 0.5587, 0.6897], ["O", 0.9799, 0.0004, 0.6432], ["O", 0.514, 0.5627, 0.6974], ["Al", 0.1452, 0.1661, 0.6593], ["O", 0.7611, 0.9758, 0.6971], ["N", 0.8296, 0.785, 0.6916], ["O", 0.6534, 0.1308, 0.6975], ["O", 0.9188, 0.7268, 0.8458], ["Ti", 0.7724, 0.6676, 0.924], ["O", 0.6708, 0.6914, 0.7431], ["N", 0.3916, 0.7397, 0.9085], ["O", 0.8096, 0.6728, 0.9603], ["O", 0.3201, 0.1832, 0.9625], ["Ti", 0.7211, 0.4045, 0.89], ["O", 0.2712, 0.7602, 0.7874], ["O", 0.1421, 0.3144, 0.6408], ["O", 0.8505, 0.4596, 0.8616], ["Ti", 0.2016, 0.7012, 0.6623], ["O", 0.0055, 0.6736, 0.6808], ["O", 0.3205, 0.2268, 0.7917], ["N", 0.1429, 0.9954, 0.6874], ["O", 0.5084, 0.3389, 0.7214], ["Ti", 0.8897, 0.5624, 0.8296], ["O", 0.95, 0.6843, 0.7915], ["O", 0.774, 0.1153, 0.643], ["Ti", 0.0991, 0.1805, 0.7166], ["O", 0.6398, 0.0791, 0.7965], ["Ti", 0.6688, 0.9376, 0.7858], ["Ti", 0.2438, 0.102, 0.8326], ["Al", 0.3607, 0.6726, 0.7787], ["Al", 0.3144, 0.0172, 0.6607], ["O", 0.3017, 0.2781, 0.8493], ["O", 0.4845, 0.4676, 0.8042], ["O", 0.0387, 0.515, 0.6422], ["Ti", 0.6921, 0.1521, 0.9388], ["Ti", 0.9109, 0.8706, 0.8264], ["N", 0.7787, 0.3113, 0.9156], ["Ti", 0.5588, 0.6316, 0.826], ["Ti", 0.2712, 0.567, 0.9255], ["O", 0.622, 0.472, 0.916], ["O", 0.6143, 0.7197, 0.915], ["O", 0.8446, 0.9779, 0.7965], ["O", 0.3476, 0.6493, 0.7402], ["O", 0.0174, 0.5311, 0.9592], ["O", 0.7204, 0.3396, 0.6413], ["N", 0.0216, 0.0571, 0.96], ["Ti", 0.9887, 0.3001, 0.7579], ["Ti", 0.6722, 0.6634, 0.6636], ["O", 0.1912, 0.3603, 0.9581], ["N", 0.7, 0.4901, 0.6859], ["Ti", 0.9872, 0.8287, 0.6696], ["Al", 0.1202, 0.3529, 0.8869], ["Ti", 0.3326, 0.479, 0.7156], ["O", 0.4677, 0.1901, 0.674], ["O", 0.8838, 0.9635, 0.8562], ["Ti", 0.0051, 0.0023, 0.8848], ["O", 0.5249, 0.4867, 0.644], ["N", 0.2916, 0.8499, 0.6918], ["Ti", 0.6318, 0.1636, 0.6623], ["O", 0.5017, 0.7343, 0.8487], ["O", 0.7749, 0.5351, 0.7495], ["Ti", 0.4932, 0.3352, 0.9436], ["O", 0.007, 0.1742, 0.6812], ["O", 0.667, 0.9413, 0.747], ["N", 0.9281, 0.8644, 0.7528], ["N", 0.5495, 0.2545, 0.7741], ["Ti", 0.4263, 0.3656, 0.8781], ["O", 0.5251, 0.9833, 0.9582], ["O", 0.9058, 0.3016, 0.7973], ["O", 0.415, 0.1283, 0.8278], ["Ti", 0.6514, 0.5231, 0.7224], ["Ti", 0.8533, 0.4997, 0.6683], ["Ti", 0.178, 0.2086, 0.9393], ["Ti", 0.0648, 0.391, 0.6723], ["Ti", 0.3942, 0.2175, 0.7514], ["O", 0.065, 0.4973, 0.7627], ["Ti", 0.0957, 0.6632, 0.7765], ["O", 0.3684, 0.055, 0.7359], ["O", 0.1094, 0.2755, 0.7853], ["O", 0.4983, 0.4719, 0.9635], ["Ti", 0.0212, 0.0405, 0.7733], ["Ti", 0.4688, 0.3561, 0.6789], ["O", 0.8809, 0.5923, 0.9111], ["Al", 0.8184, 0.9951, 0.6611], ["O", 0.903, 0.3757, 0.6854], ["O", 0.2786, 0.5178, 0.8007], ["O", 0.1721, 0.8521, 0.6414], ["O", 0.8345, 0.1649, 0.961], ["Al", 0.9449, 0.4797, 0.9253], ["O", 0.7941, 0.2404, 0.7478], ["O", 0.8906, 0.8744, 0.9141], ["N", 0.2841, 0.3131, 0.6902], ["Ti", 0.214, 0.9257, 0.718], ["O", 0.5503, 0.2977, 0.8736], ["Ti", 0.7944, 0.8646, 0.7256]]}, "definitions": "The barrier for holes is the channel's valence edge less the insulator's, and that for electrons is the insulator's conduction edge less the channel's. By our own rule, the glass's valence edge passes over one filled level for every 20 anions, which in oxides usually puts it 0.2 to 0.7 eV under the highest, and with nitrogen can put it further. Its conduction edge passes over up to as many empty levels that are spread over fewer than ten atoms.", "run_times": ["r²SCAN and HSE06 on the channel's crystal (4 atoms): 11 s on 16 vCPUs (Intel Xeon).", "melt, quench and vibrations of the glass with PET-MAD, 6 runs (109 atoms): 1,982 to 2,164 s each on 4 vCPUs (AMD EPYC).", "r²SCAN relaxation of the glass in the DFT code, 6 runs (109 atoms): 242 to 637 s each on 16 vCPUs (AMD EPYC).", "levels of the glass in the DFT code, once with HSE06 and twice with dielectric-dependent PBE0, 6 runs (109 atoms): 271 to 1,607 s each on 16 vCPUs (AMD EPYC, Intel Xeon).", "melt and quench of the insulator on the channel with PET-MAD, 10 runs (299 atoms): 1,176 to 2,366 s each on 16 vCPUs (AMD EPYC).", "r²SCAN relaxation of the stack in the DFT code, 10 runs (389 atoms): 447 to 1,039 s each on 16 vCPUs (AMD EPYC, Intel Xeon)."]}